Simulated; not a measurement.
{"formula": "La2Co12P7", "space_group": "P-6", "property": "magnetic ground state among collinear orders", "method": {"name": "r²SCAN", "program": "dft", "known_error": "On metals of V to Ni other than oxides and halides in our tests, it told rightly whether a magnet has a net moment or is an antiferromagnet in 82 of 96, made strong magnets' net moments 14% too large on average, and gave moments to 13 of 22 that have no magnetic order. Its competing phases and elements may have used any of our builds. Put on one zero, their energies agreed within 0.13 meV per atom in nine of ten, but about one magnetic run in fifty ended in another state."}, "notes": ["The moments are spins alone, and a site's is that within a sphere whose radius is about 0.4 of its atom's shortest bond.", "A label such as La1 counts that element's sites, in the structure's order.", "The polarisation is averaged over about 0.1 eV.", "Moments that are too large can reverse the polarisation's sign, as they do in iron.", "r²SCAN puts the magnetic metals Cr, Fe and Co too low in energy beside many of their compounds, so one that has been made can seem unstable, most of all where that element is among its competing phases.", "In our tests r²SCAN made most magnetic metals' net moments too large, a few by over half. A weak moment can be several times too large, and even a large one may not be real."], "caution": "Some of these results are doubtful; see the notes after them.", "structure": {"cell": {"a": 9.033, "c": 3.717}, "sites": [["La", "1a", 0, 0, 0], ["La", "1d", "1/3", "2/3", 0.5], ["Co", "3j", 0.0906, 0.3922, 0], ["Co", "3j", 0.3968, 0.2131, 0], ["Co", "3k", 0.0463, 0.7604, 0.5], ["Co", "3k", 0.5536, 0.1281, 0.5], ["P", "1e", "2/3", "1/3", 0], ["P", "3j", 0.0718, 0.6382, 0], ["P", "3k", 0.2721, 0.0414, 0.5]], "relaxed_in": "r²SCAN", "starting_structure": "a calculated one from the Alexandria database"}, "values": {"magnetic_order": "ferromagnetic", "kind_of_order_is_decided_in_this_method": true, "net_moment_μB_per_formula_unit": 9.43, "magnetisation_T": 0.42, "site_moments_μB": {"La1": -0.05, "La2": -0.06, "Co1": 0.96, "Co2": 0.6, "Co3": 0.5, "Co4": 1.44, "P1": -0.03}, "spin_polarisation_at_fermi_level_percent": 76, "list_of_orders": [{"order": "parallel spins", "energy_meV_per_magnetic_atom": 0}, {"order": "spins opposed in none of the Co1–Co2 pairs at 2.43 Å, none of the Co2–Co3 pairs at 2.61 Å and 2/3 of the Co1–Co3 pairs at 2.73 Å", "energy_meV_per_magnetic_atom": 11.8}, {"order": "spins opposed in 1/3 of the Co1–Co2 pairs at 2.43 Å, 1/3 of the Co2–Co3 pairs at 2.61 Å and none of the Co1–Co3 pairs at 2.73 Å", "energy_meV_per_magnetic_atom": 26}, {"order": "spins opposed in all of the Co1–Co2 pairs at 2.43 Å (0.2 to 1.4 μB on only 3/4 of the Co)", "energy_meV_per_magnetic_atom": 72}]}, "ground_state": {"method": "r²SCAN", "program": "dft", "energy_above_hull_meV_per_atom": 34}, "notes_on_the_results": {"notes": ["By their coarse meshes of k-points, the list's energies can be several meV off.", "This is the lowest state found from 18 collinear starts. The list's distances and energies, per magnetic atom, are from rougher runs with fewer k-points, on the structure relaxed from parallel spins. With the two compared states relaxed and with the full k-points, the best other state lies 10.8 meV per magnetic atom higher. The list leaves out further states, from +37 up. The atoms that count as magnetic here are 3/4 of the Co."]}}